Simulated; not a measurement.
{"material": "amorphous Si₄₉H₂₀N₁₈C₁₃ at 1.963 g/cm³", "family": "covalent amorphous films", "design": {"base": "Si", "second": "H", "second_percent": 20, "third": "N", "third_percent": 18, "fourth": "C", "fourth_percent": 13, "packing": 79}, "nominal_atomic_percent": {"C": 13.0, "H": 20.0, "N": 18.0, "Si": 49.0}, "method": "One cell of this glass, which learned potentials quenched from the melt and DFT then relaxed. One cell's values scatter about the glass's. Springs hindered gas molecules from forming while it was hot, and where there is Si they also hinder any O from bonding to C or H. The density is an input. So fast a quench leaves far more dangling bonds than a real film has, and the composition may really crystallise or unmix. VASP then calculated the cells in r²SCAN+rVV10 at one k-point, without spin. A cell counts as relaxed if no force is over 0.15 eV/Å. A learned potential proposes how the ions follow a strain or a field, and directions in which it slides are pinned. That can leave one cell's modulus a fifth too high. The moduli are Voigt's averages, an upper bound. Neighbours are counted within 0.4 Å of the sum of their covalent radii but not across four-membered rings, and their means are over the atoms other than hydrogen. The mean bond length averages each kind of bond's median, and leaves out bonds to hydrogen. The formation energy is from the elements' crystals and molecules, whose runs had their own cutoff and k-meshes, with no correction. The electrons' responses are plain r²SCAN's. The spectrum is of independent electrons on a finer mesh, with the empty bands raised by HSE06's shift. The index is at 633 nm, from ε∞ in a finite field, with that spectrum's dispersion. A defect's absorption can pull a cell's index below √ε∞.", "check_against_measurements": {"summary": "Against measurements on deposited films, at their measured densities, this method's mean error, and its root-mean-square error in a change, were: Young's modulus 15% high and 31% (9 cases, and 4 with no value); index 31% high and 76% (10 cases, and 7 with no value); dielectric constant κ 4% low and 23% (13 cases, and 1 with no value). Over amorphous materials of all sorts, they were 1% high and 2% for 50 bond lengths, and 1% high and 13% for 53 coordination numbers. The index did no better than predicting no change. No formation energy or thermal conductivity was compared.", "properties": {"Young's modulus": {"bar": "missed, with an error in a change of 31%, against a bar of 22% and 143% for predicting no change", "least_change_taken_as_resolved": "37%"}, "dielectric constant κ": {"bar": "missed, with an error in a change of 23%, against a bar of 15% and 40% for predicting no change", "least_change_taken_as_resolved": "27%"}, "mean bond length": {"bar": "missed, with an error in a change of 2.7% among films, against a bar of 2% and 22% for predicting no change", "least_change_taken_as_resolved": "4%"}, "mean coordination number": {"bar": "missed, with an error in a change of 13% (15% among films), against a bar of 10% and 69% for predicting no change", "least_change_taken_as_resolved": "17%"}}, "failed": {"refractive index": "an error in a change of 76%, against a bar of 3.5% and 18% for predicting no change"}}, "atoms_in_the_cell": {"C": 15, "H": 23, "N": 21, "Si": 57}, "density_g_per_cm3": 1.963, "youngs_modulus_gpa": 76.947, "mean_coordination": 3.645, "mean_bond_length_angstrom": 1.958, "formation_energy_ev_per_atom": -0.164, "pressure_gpa": -3.766, "static_dielectric_constant": 10.557, "refractive_index": 2.492, "bulk_modulus_gpa": 41.253, "shear_modulus_gpa": 32.354, "electronic_dielectric_constant": 6.5, "hse06_gap_between_levels_at_gamma_ev": 0.666, "failures": [], "structure_from_the_learned_potential": {"cubic_cell_side_angstrom": 12.108, "positions_angstrom": {"C": [[8.793, 3.011, 7.137], [3.661, 7.032, 6.305], [5.798, 11.162, 8.429], [9.193, 7.455, 6.149], [4.887, 2.983, 4.996], [10.466, 7.95, 9.009], [8.496, 5.564, 8.628], [2.401, 8.248, 0.025], [1.828, 2.434, 4.724], [10.977, 5.279, 7.799], [3.731, 0.446, 6.552], [6.825, 5.422, 6.088], [5.8, 8.822, 10.065], [6.932, 6.074, 11.448], [9.627, 10.736, 10.147]], "H": [[6.411, 3.754, 8.311], [8.892, 0.889, 11.429], [2.194, 2.514, 7.432], [5.036, 8.032, 0.918], [5.285, 0.344, 4.382], [1.209, 6.518, 10.3], [10.99, 11.733, 2.18], [5.017, 4.571, 0.714], [11.082, 11.02, 4.238], [8.001, 9.783, 5.405], [8.274, 11.551, 7.025], [3.312, 3.855, 2.83], [10.514, 0.458, 5.828], [7.96, 0.552, 3.007], [1.551, 5.266, 8.507], [4.41, 7.565, 3.574], [5.328, 4.055, 10.51], [7.07, 10.455, 1.755], [9.692, 3.093, 9.624], [11.696, 6.96, 5.27], [3.609, 6.261, 1.571], [4.713, 10.096, 5.614], [4.923, 1.547, 8.717]], "N": [[1.106, 10.67, 0.423], [0.878, 7.622, 7.569], [7.933, 0.918, 9.075], [0.158, 11.789, 10.45], [6.243, 8.37, 6.816], [0.832, 9.053, 10.031], [11.794, 10.373, 8.033], [8.065, 9.412, 8.064], [8.285, 6.427, 3.534], [9.715, 4.786, 5.164], [10.674, 0.925, 8.326], [1.143, 5.125, 5.975], [4.223, 6.431, 11.12], [6.666, 1.21, 6.421], [6.951, 11.227, 11.245], [11.527, 2.84, 6.244], [2.373, 9.894, 6.831], [0.852, 0.378, 6.677], [3.132, 7.898, 9.083], [5.736, 6.476, 8.703], [8.388, 7.863, 10.376]], "Si": [[9.782, 6.709, 7.766], [11.107, 11.538, 9.2], [1.182, 1.168, 3.42], [3.346, 3.535, 4.291], [6.377, 3.99, 4.834], [10.071, 4.958, 9.508], [9.251, 1.92, 8.582], [5.555, 10.677, 10.329], [11.89, 11.91, 0.096], [9.977, 10.365, 12.058], [4.631, 7.402, 9.727], [11.93, 9.798, 4.818], [10.712, 4.651, 3.659], [7.925, 8.759, 6.465], [4.298, 0.234, 8.383], [0.969, 1.722, 1.061], [2.575, 8.148, 7.435], [7.394, 5.053, 2.795], [12.052, 8.717, 8.603], [3.784, 7.27, 0.498], [9.924, 6.874, 2.86], [8.237, 5.486, 0.618], [10.075, 7.149, 10.772], [8.285, 12.042, 10.466], [5.329, 5.15, 11.502], [3.427, 11.617, 10.607], [1.119, 8.943, 1.053], [0.484, 3.694, 5.132], [3.462, 10.868, 5.753], [9.123, 9.151, 9.342], [5.146, 1.274, 5.554], [2.189, 1.477, 6.366], [8.443, 6.023, 5.21], [11.038, 0.45, 3.424], [3.16, 7.577, 4.384], [1.948, 7.797, 10.45], [7.63, 10.184, 0.41], [0.629, 5.827, 7.497], [7.16, 0.139, 7.689], [1.369, 10.541, 10.704], [5.575, 6.772, 6.901], [2.711, 5.58, 5.347], [6.98, 8.104, 11.45], [7.518, 4.376, 7.56], [0.792, 10.728, 6.746], [7.856, 2.273, 5.648], [1.611, 9.207, 3.397], [10.601, 7.894, 4.908], [6.335, 9.381, 8.292], [11.419, 1.172, 6.754], [8.924, 1.56, 3.555], [7.277, 6.379, 9.637], [2.58, 11.336, 3.431], [10.274, 3.981, 6.593], [10.847, 8.199, 0.741], [2.442, 11.937, 0.905], [9.179, 3.518, 2.219]]}}, "structure_relaxed_by_dft": {"cubic_cell_side_angstrom": 12.108, "positions_angstrom": {"C": [[8.788, 3.016, 7.12], [3.66, 7.056, 6.293], [5.797, 11.181, 8.422], [9.218, 7.447, 6.17], [4.919, 2.953, 4.903], [10.444, 7.882, 9.083], [8.481, 5.554, 8.638], [2.395, 8.203, 0.073], [1.826, 2.437, 4.721], [10.973, 5.255, 7.817], [3.737, 0.463, 6.553], [6.832, 5.441, 6.049], [5.761, 8.846, 10.042], [6.848, 6.052, 11.405], [9.615, 10.718, 10.188]], "H": [[6.39, 3.763, 8.261], [8.889, 0.896, 11.443], [2.18, 2.528, 7.444], [5.165, 8.16, 0.624], [5.271, 0.245, 4.408], [1.207, 6.485, 10.317], [11.004, 11.566, 2.305], [4.934, 4.478, 0.615], [11.01, 10.929, 4.333], [8.092, 9.806, 5.403], [8.28, 11.532, 7.037], [3.249, 3.835, 2.809], [10.504, 0.451, 5.838], [7.993, 0.568, 2.973], [1.567, 5.256, 8.528], [4.399, 7.724, 3.579], [5.251, 4.062, 10.372], [6.985, 10.468, 1.755], [9.697, 3.139, 9.599], [11.769, 6.948, 5.348], [3.942, 6.391, 1.608], [4.713, 10.086, 5.615], [4.918, 1.597, 8.718]], "N": [[1.105, 10.661, 0.433], [0.857, 7.613, 7.596], [7.933, 0.929, 9.079], [0.123, 11.776, 10.495], [6.277, 8.396, 6.78], [0.816, 9.033, 10.088], [11.79, 10.349, 8.084], [8.09, 9.404, 8.076], [8.356, 6.456, 3.519], [9.743, 4.788, 5.158], [10.662, 0.918, 8.335], [1.155, 5.109, 5.991], [4.184, 6.436, 11.075], [6.678, 1.207, 6.387], [6.924, 11.238, 11.238], [11.53, 2.833, 6.257], [2.369, 9.904, 6.852], [0.852, 0.372, 6.701], [3.1, 7.908, 9.085], [5.728, 6.514, 8.665], [8.326, 7.866, 10.4]], "Si": [[9.769, 6.699, 7.787], [11.087, 11.517, 9.231], [1.171, 1.167, 3.42], [3.352, 3.543, 4.274], [6.402, 3.983, 4.789], [10.064, 4.931, 9.504], [9.238, 1.91, 8.536], [5.545, 10.695, 10.3], [11.853, 11.897, 0.145], [9.936, 10.358, 0.0], [4.607, 7.414, 9.69], [11.918, 9.79, 4.884], [10.745, 4.634, 3.654], [7.97, 8.775, 6.463], [4.306, 0.279, 8.37], [0.895, 1.743, 1.079], [2.553, 8.154, 7.44], [7.556, 5.035, 2.746], [12.027, 8.678, 8.663], [3.865, 7.316, 0.453], [10.026, 6.901, 2.917], [8.241, 5.578, 0.501], [9.952, 7.049, 10.903], [8.276, 12.043, 10.48], [5.25, 5.111, 11.422], [3.414, 11.61, 10.578], [1.106, 8.935, 1.079], [0.488, 3.693, 5.146], [3.468, 10.867, 5.774], [9.117, 9.124, 9.381], [5.156, 1.264, 5.513], [2.186, 1.486, 6.381], [8.462, 6.033, 5.203], [11.054, 0.432, 3.444], [3.155, 7.613, 4.392], [1.94, 7.767, 10.476], [7.566, 10.194, 0.417], [0.636, 5.807, 7.519], [7.158, 0.144, 7.669], [1.353, 10.543, 10.707], [5.582, 6.802, 6.867], [2.705, 5.603, 5.327], [6.889, 8.122, 11.449], [7.509, 4.394, 7.53], [0.784, 10.723, 6.792], [7.865, 2.276, 5.607], [1.575, 9.228, 3.422], [10.662, 7.862, 4.983], [6.35, 9.394, 8.271], [11.42, 1.169, 6.759], [8.953, 1.571, 3.541], [7.244, 6.402, 9.615], [2.569, 11.348, 3.464], [10.275, 3.98, 6.595], [10.846, 8.181, 0.766], [2.419, 11.96, 0.915], [9.312, 3.478, 2.133]]}}, "run_times": ["melt and quenches on learned NEPs in LAMMPS, and an anneal on PET-MAD-S 1.6, 6 runs (115 to 116 atoms): 4,613 to 6,545 s each on 4 vCPUs (AMD EPYC).", "r²SCAN+rVV10 relaxation in VASP, 6 runs (115 to 116 atoms): 504 to 2,557 s each on 16 vCPUs (AMD EPYC, Intel Xeon).", "r²SCAN response to a field in VASP, 2 runs (116 atoms): 2,012 to 2,351 s each on 16 vCPUs (AMD EPYC).", "r²SCAN response to a field in VASP (again, by damped steps, as the Born charges had missed their sum rule), 2 runs (116 atoms): 5,787 to 8,835 s each on 16 vCPUs (AMD EPYC).", "r²SCAN+rVV10 force constants in VASP, 2 runs (116 atoms): 823 to 1,240 s each on 16 vCPUs (AMD EPYC, Intel Xeon).", "r²SCAN+rVV10 elastic constants in VASP, 6 runs (115 to 116 atoms): 919 to 1,799 s each on 16 vCPUs (AMD EPYC, Intel Xeon).", "HSE06 levels in VASP, 4 runs (115 to 116 atoms): 157 to 860 s each on 16 vCPUs (AMD EPYC).", "r²SCAN optical spectrum in VASP, 4 runs (115 to 116 atoms): 518 to 929 s each on 16 vCPUs (AMD EPYC, Intel Xeon).", "r²SCAN response to a field in VASP, with no result, 2 runs: 70 to 203 s each on 16 vCPUs (AMD EPYC, Intel Xeon)."]}